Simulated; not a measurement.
{"formula": "Ba4Sr5Ca3", "space_group": "P-1", "property": "Bader charges", "method": {"name": "r²SCAN, with Bader's analysis of the density", "program": "our DFT code", "known_error": "In our tests on over 100 crystals, our DFT code's and VASP's mean charges of an element differed by 0.01 e in the median, and by about 0.3 e at most, in perchlorates, where our DFT code's match a calculation with all the electrons."}, "notes": ["Sites are numbered by element in the order of the structure's list, and are given only where an element's atoms differ by 0.05 e or more.", "A range is over the atoms of one site, which the magnetic order or its distortion makes unlike.", "A Bader charge is not an oxidation state: in a salt it's usually smaller, and in an alloy it also counts how the atoms share the space.", "Our own script averages the atoms' charges, and gives any maximum of the density on a bond between two like atoms of a non-metal or metalloid to those atoms.", "Electrons between the atoms, as in an electride, count as an atom's unless the density has a maximum there."], "caution": "The crystal's structure or ground state is in some doubt; see the notes after the results.", "values": {"mean_charges_e": {"Ba": 0.37, "Sr": 0.36, "Ca": -1.03}, "charges_of_unlike_sites_e": {"Ba1": 0.37, "Ba2": {"from": 0.34, "to": 0.4}, "Sr1": 0.24, "Sr2": {"from": 0.22, "to": 0.43}, "Sr3": {"from": 0.41, "to": 0.49}}, "mean_basin_volumes_Å3": {"Ba": 52.0, "Sr": 48.0, "Ca": 74.1}, "electrons_outside_the_atoms_per_formula_unit": 0.17}, "structure": {"cell": {"a": 7.456, "b": 8.641, "c": 10.736, "alpha": 78.73, "beta": 83.62, "gamma": 89.7}, "sites": [["Ba", "2i", 0.1068, 0.6708, 0.3294], ["Ba", "2i", 0.3867, 0.5916, 0.6653], ["Sr", "1a", 0, 0, 0], ["Sr", "2i", -0.1156, 0.8399, 0.6667], ["Sr", "2i", 0.4953, 0.248, -0.0007], ["Ca", "1c", 0, 0.5, 0], ["Ca", "2i", 0.6106, 0.9199, 0.3357]], "relaxed_in": "r²SCAN", "starting_structure": "a calculated one from the Alexandria database"}, "ground_state": {"method": "r²SCAN", "program": "our DFT code", "energy_above_hull_meV_per_atom": 0, "magnetic_order": "ferromagnetic"}, "notes_on_the_results": {"notes": ["The density has maxima away from the nuclei, whose 0.17 electrons per formula unit belong to no atom.", "The remaining notes are on the crystal's structure and ground state.", "The crystal's relaxation moved far from the starting structure.", "DFT often gives a metal weak moments that the real one lacks, so this one's may not be real.", "In its magnetic order, a distortion shifts atoms by up to 0.03 Å, which is averaged out in the structure that is given."]}, "run_times": {"this_property": ["Our DFT code, r²SCAN single point with Bader charges (12 atoms, 144 k-points, spin-polarised): 29 min on 16 vCPUs (AMD EPYC)."]}}